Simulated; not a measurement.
{"formula": "Zr8Mn", "space_group": "I4/mmm", "property": "electric field gradients and quadrupole couplings", "method": {"name": "r²SCAN", "program": "dft", "known_error": "In our tests on 74 crystals, none a known magnet or with a U, 83 quadrupole couplings lay typically 10% from the measured ones, but small ones can be far off, and in four salts with nearly degenerate d orbitals Fe's Mössbauer splittings were mostly 1.6 to 3 times too large."}, "notes": ["The gradients are for atoms at rest. Vzz is the tensor's principal value of largest size. A coupling is the size of eQVzz/h, for the isotope's tabulated quadrupole moment Q (Stone, IAEA, INDC(NDS)-0833, 2021). A site's number counts its element's sites in the structure's order.", "The gradients are those of the magnetic state, whose order, uneven filling of the orbitals or slight distortion can give a site a gradient or an asymmetry that the structure's symmetry forbids. Where it makes a site's atoms differ, the largest is given. An NQR line leaves out the hyperfine field of that order, which would split it.", "The remaining notes are on the crystal's structure and ground state.", "r²SCAN can give a metal moments that are too large, or that the real one lacks, and can choose the wrong order."], "caution": "Some of these results are doubtful; see the notes after them.", "values": {"sites": {"Zr1": {"Vzz_1e21_V_per_m2": 1.8, "asymmetry": 0.26, "isotope": "91Zr", "quadrupole_coupling_size_MHz": 7.65, "highest_NQR_line_MHz": 2.26}, "Zr2": {"Vzz_1e21_V_per_m2": 1.33, "asymmetry": 0.73, "isotope": "91Zr", "quadrupole_coupling_size_MHz": 5.67, "highest_NQR_line_MHz": 1.57}, "Mn": {"Vzz_1e21_V_per_m2": -0.35, "asymmetry": 0.0, "Vzz_axis": "along c", "isotope": "55Mn", "quadrupole_coupling_size_MHz": 2.82, "highest_NQR_line_MHz": 0.847}}}, "structure": {"cell": {"a": 9.555, "c": 4.439}, "sites": [["Zr", "8h", 0.336, 0.336, 0], ["Zr", "8i", 0.3319, 0, 0], ["Mn", "2a", 0, 0, 0]], "relaxed_in": "r²SCAN", "starting_structure": "a calculated one from the Alexandria database"}, "ground_state": {"method": "r²SCAN", "program": "dft", "energy_above_hull_meV_per_atom": 92, "magnetic_order": "ferromagnetic"}, "notes_on_the_results": {"notes": ["By Löwdin's projections, Mn's d orbitals hold 5.40 electrons, and dxy + dx²−y² − (dxz + dyz)/2 − dz² is +0.01, with z along the axis of Vzz. These counts move charge from anions to cations, so they compare only between sites with like neighbours, and to about 0.03 electron. A positive imbalance makes Vzz more positive, but uneven p orbitals, which aren't counted, often outweigh it.", "At Zr1 and Zr2, a coarser mesh of k-points may change the gradient by up to a quarter, or by 0.04 × 10²¹ V/m² where it is small."]}, "run_times": {"this_property": ["r²SCAN single point with electric field gradients, 2 runs (9 atoms, spin-polarised): 23 s (1,029 k-points) and 1.8 min (2,187 k-points) on 16 vCPUs.", "r²SCAN single point (9 atoms, 648 k-points, spin-polarised): 40 s on 16 vCPUs (Intel Xeon).", "Together these used 46 vCPU-minutes."]}}